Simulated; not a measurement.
{"formula": "Cs3Fe2Br9", "space_group": "P6_3/mmc", "property": "lattice thermal conductivity", "of": {"temperature_K": 300}, "method": {"name": "the phonons' Boltzmann equation with three-phonon, four-phonon and isotope scattering but none by spins, and wave-like tunnelling between branches, on forces from r²SCAN+U+rVV10", "program": "The DFT code, phono3py 4.13 and FourPhonon 1.3, with our own scripts for the force constants", "known_error": "In our test of r²SCAN near 300 K on 7 crystals with such strongly damped phonons, it was typically a factor of 1.4 from the measured value, and mostly too low. None of those was a metal or a magnet, or held hydrogen."}, "notes": ["The conductivity is a mean over directions, for the perfect lattice as it is at 0 K, whether or not that survives to this temperature.", "The force constants were fitted to the forces in 22 randomly displaced supercells, with Born charges found by perturbation theory with PBEsol+U, on the crystal as relaxed in that, with a U of 3.5 eV on Fe.", "The strongest bonds set the cubic forces' share, which says little of a loosely held atom.", "The carriers' medians are weighted by the heat that each mode carries, and that of the free path needn't be the product of the other two. These medians follow whichever modes still carry the heat, so more scattering can raise them.", "Branches are counted from the lowest at each wavevector.", "The phonons' mesh has 243 wavevectors, and a listed mode's share of the heat is that of all its equivalent wavevectors together. The modes nearest Γ also stand for the longer waves that the mesh misses, so their shares, and those of the lowest frequencies, depend on the mesh.", "Tunnelling between branches is in the conductivity, and is left out of the shares of the heat and of the medians.", "An element's sites are numbered in the order in which the structure lists them.", "The heat capacity and the diffusivity too are the vibrations' alone.", "Wavevectors q are in the reciprocal axes of the conventional cell.", "The remaining notes are on the crystal's structure and ground state.", "In our tests on five chlorides and bromides, the gap in r²SCAN with a U was up to 1.5 eV too narrow.", "r²SCAN+U+rVV10 can choose the wrong magnetic order, or give one to a crystal that really has none."], "caution": "Some of these results are doubtful; see the notes after them.", "values": {"conductivity_W_per_m_K": 0.45, "conductivity_by_axis_W_per_m_K": {"a": 0.46, "b": 0.46, "c": 0.43}, "isotopically_pure_conductivity_W_per_m_K": 0.45, "conductivity_in_100_nm_grains_W_per_m_K": 0.39, "conductivity_by_axis_within_one_100_nm_grain_W_per_m_K": {"a": 0.4, "b": 0.4, "c": 0.38}, "frequency_below_which_heat_is_carried_in_100_nm_grains_cm-1": {"50%": 25, "90%": 58}, "percent_of_heat_by_the_lowest_three_branches_in_100_nm_grains": 49, "lattice_thermal_diffusivity_mm2_per_s": 0.36, "isochoric_heat_capacity_MJ_per_m3_K": 1.24, "heat_carriers": {"median_free_path_nm": 11, "median_speed_km_per_s": 1.3, "median_lifetime_ps": 7.0, "percent_of_heat_capacity_that_carries_half_the_heat": 0.86}, "frequency_below_which_heat_is_carried_cm-1": {"50%": 21, "90%": 52}, "percent_of_heat_by_frequency_cm-1": {"0 to 20": 47, "20 to 40": 39, "40 to 60": 7, "60 to 80": 2, "80 to 100": 1, "100 to 120": 0, "120 to 140": 0, "140 to 160": 0, "over 160": 5}, "percent_of_heat_by_branch": {"1": 17, "2": 20, "3": 15, "4": 6, "5": 17, "6": 3, "7 to 84": 21}, "modes_that_carry_the_most_heat": [{"branch": 3, "at": "q = (1/9, 0, 0)", "equivalent_wavevectors": 6, "frequency_cm-1": 14, "speed_km_per_s": 2.5, "lifetime_ps": 23, "percent_of_heat": 8.0}, {"branch": 5, "at": "q = (1/9, 0, 1/3)", "equivalent_wavevectors": 12, "frequency_cm-1": 19, "speed_km_per_s": 2.2, "lifetime_ps": 12, "percent_of_heat": 6.3}, {"branch": 2, "at": "q = (1/9, 0, 1/3)", "equivalent_wavevectors": 12, "frequency_cm-1": 13, "speed_km_per_s": 1.6, "lifetime_ps": 18, "percent_of_heat": 4.5}, {"branch": 2, "at": "q = (1/9, 0, 0)", "equivalent_wavevectors": 6, "frequency_cm-1": 8, "speed_km_per_s": 1.4, "lifetime_ps": 33, "percent_of_heat": 3.6}, {"branch": 1, "at": "q = (1/9, 0, 1/3)", "equivalent_wavevectors": 12, "frequency_cm-1": 11, "speed_km_per_s": 1.3, "lifetime_ps": 17, "percent_of_heat": 3.4}, {"branch": 1, "at": "q = (1/9, 0, 0)", "equivalent_wavevectors": 6, "frequency_cm-1": 7, "speed_km_per_s": 1.2, "lifetime_ps": 36, "percent_of_heat": 3.2}, {"branch": 5, "at": "q = (0, 0, 1/3)", "equivalent_wavevectors": 2, "frequency_cm-1": 16, "speed_km_per_s": 2.5, "lifetime_ps": 18, "percent_of_heat": 2.7}, {"branch": 5, "at": "q = (1/9, 1/9, 1/3)", "equivalent_wavevectors": 12, "frequency_cm-1": 27, "speed_km_per_s": 2.1, "lifetime_ps": 7.1, "percent_of_heat": 2.5}], "heat_capacity_weighted_anharmonic_linewidth_percent_of_frequency": 5.4, "cubic_forces_at_classical_thermal_displacements_percent_of_harmonic": 24, "four_phonon_percent_of_heat_carrying_phonons_scattering": 14, "tunnelling_percent_of_conductivity": 24}, "structure": {"cell": {"a": 7.524, "c": 18.628}, "sites": [["Cs", "2b", 0, 0, 0.25], ["Cs", "4f", "1/3", "2/3", 0.0802], ["Fe", "4f", "1/3", "2/3", 0.6548], ["Br", "6h", 0.5113, 0.0226, 0.25], ["Br", "12k", 0.1715, 0.343, 0.5875]], "relaxed_in": "r²SCAN+U+rVV10 (U = 2.5 eV on Fe)", "starting_structure": "a measured one from the Crystallography Open Database"}, "ground_state": {"method": "r²SCAN+U+rVV10", "program": "dft", "energy_above_hull_meV_per_atom": 0, "magnetic_order": "antiferromagnetic"}, "notes_on_the_results": {"notes": ["The forces are those of the antiferromagnetic state that was calculated, at 0 K. Its spins then have less symmetry than the crystal, so the fit averages the force constants over their domains, and misses the harmonic forces by 0.6%. Heat that the spins carry is left out, and so is their scattering of phonons. That scattering would lower the lattice's part, above all where the spins are disordered. In our test at 300 K, MnF₂, MnO and MnTe, and NiO and Fe₂O₃ with a U, came out at 0.7 to 1.4 times their measured conductivities, but Cr₂O₃ at 3.4 times.", "The conductivity would be 14% higher without four-phonon scattering, and unchanged in the relaxation-time approximation.", "Our own correction for the longest sound waves, which phono3py's mesh samples poorly, gives 11% of the conductivity.", "The grains' walls are taken to scatter every phonon. The conductivity in grains includes 0.11 W/(m K) of tunnelling, which was calculated again with the walls' scattering added to the modes' widths. The values by axis within one grain include tunnelling.", "Tunnelling isn't calculated again for the mean values without four-phonon scattering and with one isotope of each element, but is held at 0.11 W/(m K).", "By the fitted force constants, the lowest optical mode at Γ is 20 cm⁻¹, moving the atoms mostly perpendicular to c, with 61% of its kinetic energy on Br (34% on Br2 and 27% on Br1), 29% on Cs (16% on Cs1 and 13% on Cs2) and 11% on Fe; and the lowest mode of the waves that double the cell, at A, is 11 cm⁻¹, moving the atoms mostly perpendicular to c, with 59% of its kinetic energy on Br (39% on Br2 and 19% on Br1) and 32% on Cs (22% on Cs2 and 11% on Cs1). Under 40 cm⁻¹ the fit can be off by tens of cm⁻¹, and can hide a weak instability. A mode can be low because its atoms are heavy, so these shares needn't show which atom is held most loosely.", "At 300 K its phonons are strongly damped. Heat then also shifts their frequencies, which is left out, and can change the value by a third or more.", "A separate calculation of its harmonic spectrum, by frozen waves, found no imaginary mode at its own wavevectors."]}, "run_times": {"this_property": ["Drawing of randomly displaced supercells: 2 s on 4 vCPUs (AMD EPYC).", "r²SCAN+U+rVV10 single point, 26 runs (spin-polarised): from 85 s (224 atoms, 1 k-point) to 6.7 min (280 atoms, 2 k-points) on 16 vCPUs (AMD EPYC), summing to 81 min.", "PBEsol+U single point, 2 runs (56 atoms, spin-polarised): 19 s (6 k-points) and 41 s (30 k-points) on 16 vCPUs (AMD EPYC).", "PBEsol+U relaxation (56 atoms, 6 k-points, spin-polarised, 5 steps): 24 s on 16 vCPUs (AMD EPYC).", "PBEsol+U single point with band energies, 2 runs (56 atoms, 30 k-points, spin-polarised): 84 s (bands at 21 k-points) and 1.7 min (bands at 28 k-points) on 16 vCPUs (AMD EPYC).", "PBEsol+U DFPT permittivity and Born charges with their ground state (56 atoms, 12 k-points, further k-points of its own for the field's response, spin-polarised): 4.7 min on 16 vCPUs (AMD EPYC).", "phono3py and FourPhonon, phonon Boltzmann transport with three-phonon scattering and randomly sampled four-phonon processes, after a fit of force constants to given forces (28 atoms, 243 three-phonon q-points): 5.3 min on 16 vCPUs (AMD EPYC).", "Together these used 26 vCPU-hours."]}}